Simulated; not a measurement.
{"formula": "Ca2CoPdO5", "space_group": "Cmc2_1", "property": "relaxed structure and formation energy", "method": {"name": "r²SCAN+U (U = 2.3 eV on Co)", "program": "dft", "known_error": "On oxides and halides with a U in our tests, it missed measured formation enthalpies by 0.03 eV per atom and volumes by 1% on average. Its competing phases and elements may have used any of our builds. Put on one zero, their energies agreed within 0.13 meV per atom in nine of ten, but about one magnetic run in fifty ended in another state."}, "notes": ["The hull is built from a list of measured and predicted phases of these elements, in the same method. Most of those were relaxed by a learned potential and then loosely by DFT, which in a few left the potential's cell as it was.", "The energies of the metals with a U, and of O₂, F₂ and Cl₂, each have a shift that is fitted to measured formation enthalpies.", "A label such as Ca1 counts that element's sites, in the structure's order.", "The formation energy is relative to fcc Ca, Co's fitted energy, fcc Pd (ferromagnetic in r²SCAN, unlike the real metal; the moments lower that metal by about 10 meV per Pd atom) and O₂'s fitted energy.", "Our list of phases has no other structure of this formula, so none was compared.", "Its gap is called direct or indirect in the zone of the magnetic cell, which is twice as large as the crystal's primitive cell and folds its bands.", "In our tests on oxides, the gap in r²SCAN with a U missed measured ones by 0.5 eV on average, and was about as often too wide as too narrow.", "r²SCAN+U can choose the wrong magnetic order, or give one to a crystal that really has none."], "caution": "Some of these results are doubtful; see the notes after them.", "values": {"formation_energy_eV_per_atom": -1.976, "energy_above_hull_meV_per_atom": 76, "band_gap_eV": 0.49, "gap_is_direct": false, "least_direct_gap_eV": 0.53, "density_g_per_cm3": 5.18, "volume_Å3_per_atom": 11.6, "magnetic_order": "antiferromagnetic", "kind_of_order_is_decided_in_this_method": true, "net_moment_μB_per_formula_unit": 0.0, "dimensions_of_bonding": 3, "is_polar": true, "nearest_neighbours_Å": {"Co–O": 1.9, "Pd–O": 2.0, "Ca–O": 2.31}, "neighbours": {"Ca1": "8 O at 2.31 to 3.00 Å [1 more O at 3.33 Å]", "Ca2": "8 O at 2.38 to 2.53 Å", "Co": "5 O (4 at 1.90 to 2.09 and 1 at 2.76 Å) [1 more O at 2.87 Å]", "Pd": "6 O (1 at 2.00, 4 at 2.05 and 1 at 2.09 Å) [PdO₆ octahedron, angles 78 to 102°]", "O1": "2 Co at 1.90 Å, 1 Pd at 2.00 Å and 2 Ca at 2.44 and 3.00 Å", "O2": "2 Pd at 2.05 Å (102° apart) and 3 Ca (1 at 2.31 and 2 at 2.52 Å)", "O3": "2 Pd at 2.05 Å (102° apart), 3 Ca (1 at 2.41 and 2 at 2.71 Å) and 1 Co at 2.76 Å", "O4": "1 Pd at 2.09 Å, 1 Co at 2.09 Å (Pd–O–Co 176°) and 4 Ca (2 at 2.46 and 2 at 2.53 Å)", "O5": "1 Co at 1.91 Å and 4 Ca (2 at 2.31 and 2 at 2.38 Å)"}, "shortest_distances_of_other_pairs_Å": {"Ca–Pd": 2.98, "Ca–Co": 3.1, "Ca–Ca": 3.18, "Co–Co": 3.18, "Pd–Pd": 3.18, "Co–Pd": 3.21}, "lowest_mixture_of_other_formulas": [{"formula": "CaCo2O4", "space_group": "Pmmn", "share_of_atoms": 0.389, "formation_energy_eV_per_atom": -1.879, "structure_is_from": "the Materials Project"}, {"formula": "Ca2PdO4", "space_group": "Pbam", "share_of_atoms": 0.259, "formation_energy_eV_per_atom": -2.224, "structure_is_from": "OQMD"}, {"formula": "Ca4PdO6", "space_group": "R-3c", "share_of_atoms": 0.204, "formation_energy_eV_per_atom": -2.621, "structure_is_from": "the Materials Project"}, {"formula": "CaPd3O4", "space_group": "Pm-3n", "share_of_atoms": 0.148, "formation_energy_eV_per_atom": -1.422, "structure_is_from": "the Materials Project"}], "energy_above_that_mixture_meV_per_atom": 76}, "structure": {"cell": {"a": 3.183, "b": 13.846, "c": 9.478}, "sites": [["Ca", "4a", 0, 0.1113, 0], ["Ca", "4a", 0, 0.1248, 0.4039], ["Co", "4a", 0, 0.4777, 0.2236], ["Pd", "4a", 0, 0.2217, 0.6848], ["O", "4a", 0, 0.079, 0.6523], ["O", "4a", 0, 0.2749, 0.0485], ["O", "4a", 0, 0.2893, 0.32], ["O", "4a", 0, 0.3724, 0.6967], ["O", "4a", 0, 0.4979, 0.4232]], "relaxed_in": "r²SCAN+U (U = 2.3 eV on Co)", "before_relaxation": {"source": "a calculated one from the Alexandria database", "space_group": "Cmc2_1", "cell": {"a": 3.231, "b": 13.506, "c": 10.166}, "sites": [["Ca", "4a", 0, 0.0915, 0], ["Ca", "4a", 0, 0.1308, 0.3641], ["Co", "4a", 0, 0.4618, 0.2094], ["Pd", "4a", 0, 0.225, 0.6372], ["O", "4a", 0, 0.0746, 0.6137], ["O", "4a", 0, 0.2653, 0.0054], ["O", "4a", 0, 0.2929, 0.2619], ["O", "4a", 0, 0.3786, 0.6718], ["O", "4a", 0, 0.4985, 0.3893]]}}, "notes_on_the_results": {"notes": ["DFT reaches this structure both by itself and after a learned potential has taken the relaxation's first steps. No distortion of lower symmetry was looked for, except any that an order of spins or orbitals brings, so the crystal may be unstable against one.", "The crystal's relaxation moved far from the starting structure.", "Through its 8 O, Ca1 shares faces with 3 Ca, edges with 3 Ca, 4 Co and 3 Pd, and corners with 4 Ca and 3 Pd. Through its 8 O, Ca2 shares faces with 3 Ca and 1 Pd, edges with 3 Ca, 2 Co and 2 Pd, and corners with 4 Ca, 3 Co and 2 Pd. Through its 5 O, Co shares edges with 6 Ca and 2 Pd, and corners with 3 Ca, 2 Co (Co–O–Co 114°) and 1 Pd. Through its 6 O, Pd shares a face with 1 Ca, edges with 5 Ca, 2 Co and 2 Pd, and corners with 5 Ca and 1 Co.", "Occupations of the d shells' natural orbitals, out of 1 for each spin, with U = 2.3 eV on Co: Co, majority 0.99 × 4, 0.98 and minority 0.97 × 2, 0.16, 0.15, 0.09.", "The electrons with a U may settle in several states, and this is the lowest that a search found in this cell."]}, "run_times": {"relaxation_and_ground_state": ["The learned potential PET-OMat, first guess at the structure, which DFT may not use (18 atoms): 10 s on 4 vCPUs (Intel Xeon).", "r²SCAN+U single point, 10 runs: from 27 s (18 atoms, 120 k-points, light settings) to 65 s (18 atoms, 81 k-points, spin-polarised) on 4 vCPUs (AMD EPYC), summing to 8.0 min.", "r²SCAN+U single point, 23 runs (spin-polarised): from 19 s (18 atoms, 144 k-points, light settings) to 2.9 min (72 atoms, 36 k-points, light settings) on 16 vCPUs, summing to 24 min.", "r²SCAN+U search for the lowest filling of the orbitals, 3 runs (spin-polarised, light settings): from 71 s (36 atoms, 6 k-points) to 97 s (18 atoms, 12 k-points) on 4 vCPUs (AMD EPYC), summing to 4.3 min.", "r²SCAN+U relaxation, 6 runs (spin-polarised): from 18 s (18 atoms, 81 k-points, 2 steps) to 2.5 min (36 atoms, 48 k-points, 8 steps) on 16 vCPUs (AMD EPYC), summing to 6.3 min.", "r²SCAN+U single point with band energies, 3 runs (36 atoms, 100 k-points, spin-polarised): from 2.1 min (bands at 60 k-points) to 3.8 min (bands at 117 k-points) on 16 vCPUs (AMD EPYC), summing to 8.4 min.", "Together these used 11 vCPU-hours."]}}